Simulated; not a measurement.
{"material": "amorphous Nb₀.₆Sc₀.₄O₂.₁ on 4H-SiC", "family": "amorphous insulators on GaN and silicon carbide", "design": {"channel": "4H-SiC", "host": "Nb", "guest": "Sc", "share": 0.4, "nitrogen": 0}, "what": "one cell of amorphous Nb₀.₆Sc₀.₄O₂.₁", "formula": "Nb19Sc13O67", "method": "Quenched from the melt with the learned potential PET-MAD, which also gave the vibrations, and relaxed with its cell in r²SCAN (our DFT code). The gap with vibrations is from one snapshot, so its difference from the gap at rest is noisy. A gap is at Γ. It passes over one filled level for every 20 anions, and up to as many empty ones that are spread over fewer than ten atoms. The number of empty levels that are passed over is 0 in r²SCAN, 0 in HSE06, and in dielectric-dependent PBE0 0 at rest and 3 in the snapshot. So those four gaps may not all end on the same level. With no empty level passed over in each, and the same filled ones, the gaps would be 3.57, 4.62, 5.41 and 5.10 eV. Our DFT code is version 0.2.0, and VASP is version 6.6.1, in our patched build r10. PET-MAD gives forces in two ways, as the gradient of its energy and by a quicker direct prediction, which needn't agree with it. This cell was quenched with the gradient, and the glasses in the method's own check against measurements with the direct forces. The optical permittivity is from r²SCAN in VASP.", "check_against_measurements": {"summary": "Barriers for holes were compared with 18 photoemission values from three groups, mostly of simple oxides on GaN. A change of insulator within one group's values was 0.63 eV off, against 1.03 eV for predicting no change, but among the metal oxides alone it was hardly better than predicting no change. Barriers for electrons failed the same check (1.6 eV off, no better than no change), and oxynitrides, the interface's own dipole and the other properties are unchecked.", "properties": {"barrier for holes": {"bar": "missed, with an error in a change of 0.63 eV, where 0.5 was allowed and predicting no change gives 1.03", "least_change_taken_as_resolved": "0.65 eV"}}, "failed": {"barrier for electrons": "an error in a change of 1.63 eV, against a bar of 0.50 and 1.60 for predicting no change"}}, "known_limit": "Against 12 measured cases on GaN and SiC, ten of this method's conduction edges were within about 0.8 eV, as often high as low. MgO's was about 3 eV too low, and that of an oxide of Al and Ti 1.5 eV too high. So a change in the barrier for electrons between insulators was no better than predicting none.", "caveats": ["By our own rule, a cell is partly crystallised if its cations' strongest Bragg peak is over half a perfect crystal's. Glassy ones have 0.15 to 0.4 of it, and some lie between.", "The hybrid's gaps of these glasses can miss those of real films by about 2 eV either way. Silica's is 9.9 eV against a measured 8.9 (Afanas'ev and Stesmans, 2000), and MgO's barriers on GaN are 2.3 eV for holes and 0.1 for electrons, against a measured 1.2 and 2.8 (Supardan and colleagues, 2019)."], "quench_ps": 13.8, "partly_crystallised": false, "density_g_cm3": 3.888, "optical_permittivity_zz": 3.968, "gap_ev": {"r2scan": 3.574, "hse06": 4.621, "dielectric_dependent_pbe0": 5.406, "dielectric_dependent_pbe0_with_vibrations": null}, "cations": {"Nb": {"anions_around": 5.684, "median_bond_angstrom": 1.967}, "Sc": {"anions_around": 5.462, "median_bond_angstrom": 2.096}}, "largest_force_left_ev_angstrom": 0.038, "structure_from_learned_potential": {"lattice_angstrom": [[11.308, 0.0, 0.0], [0.0, 11.308, 0.0], [0.0, 0.0, 11.308]], "sites_fractional": [["O", 0.7885, 0.7767, 0.0086], ["Nb", 0.4775, 0.2868, 0.1813], ["Nb", 0.9798, 0.7192, 0.3551], ["Nb", 0.7774, 0.685, 0.1395], ["O", 0.1007, 0.1582, 0.2292], ["O", 0.9765, 0.6567, 0.1795], ["O", 0.9259, 0.9819, 0.868], ["Nb", 0.3628, 0.629, 0.807], ["Nb", 0.4223, 0.0147, 0.6341], ["O", 0.1079, 0.8097, 0.3763], ["O", 0.4629, 0.6022, 0.6839], ["O", 0.89, 0.18, 0.7376], ["Nb", 0.2872, 0.3277, 0.9343], ["Sc", 0.0571, 0.7616, 0.7823], ["O", 0.178, 0.5251, 0.1438], ["O", 0.2539, 0.0239, 0.3963], ["O", 0.8355, 0.9547, 0.6457], ["O", 0.0908, 0.8885, 0.6745], ["Sc", 0.0733, 0.4939, 0.7559], ["O", 0.5317, 0.2173, 0.0333], ["Sc", 0.1738, 0.9166, 0.5117], ["Nb", 0.7286, 0.86, 0.5461], ["O", 0.9707, 0.632, 0.7047], ["O", 0.6773, 0.089, 0.896], ["O", 0.1799, 0.344, 0.8086], ["O", 0.7796, 0.5522, 0.4164], ["O", 0.23, 0.2984, 0.4899], ["O", 0.4551, 0.421, 0.2853], ["O", 0.9772, 0.3996, 0.593], ["Nb", 0.9689, 0.2733, 0.2263], ["O", 0.7842, 0.9856, 0.109], ["O", 0.0653, 0.0682, 0.5282], ["Sc", 0.9882, 0.0331, 0.6834], ["O", 0.644, 0.8231, 0.3962], ["O", 0.7813, 0.295, 0.0003], ["O", 0.8504, 0.1706, 0.212], ["O", 0.7399, 0.4607, 0.6477], ["Nb", 0.7164, 0.937, 0.2707], ["O", 0.1996, 0.6574, 0.774], ["O", 0.3861, 0.1834, 0.2587], ["O", 0.6262, 0.3771, 0.4452], ["O", 0.3364, 0.8873, 0.5842], ["Sc", 0.3031, 0.3101, 0.6553], ["O", 0.9102, 0.4043, 0.816], ["O", 0.3519, 0.4889, 0.8923], ["O", 0.8902, 0.7667, 0.4856], ["Nb", 0.1759, 0.0514, 0.091], ["O", 0.3, 0.974, 0.1557], ["O", 0.4848, 0.9935, 0.0106], ["Nb", 0.706, 0.4474, 0.3159], ["O", 0.8439, 0.7946, 0.257], ["O", 0.8147, 0.546, 0.0383], ["Sc", 0.7231, 0.0811, 0.7185], ["O", 0.7863, 0.982, 0.4094], ["O", 0.2266, 0.7385, 0.0334], ["O", 0.7097, 0.7074, 0.6072], ["O", 0.4073, 0.6464, 0.1932], ["O", 0.4848, 0.0869, 0.4819], ["O", 0.2418, 0.5125, 0.3698], ["Nb", 0.1306, 0.4397, 0.4701], ["O", 0.4227, 0.8373, 0.3321], ["O", 0.6359, 0.7898, 0.1809], ["O", 0.203, 0.9811, 0.9461], ["O", 0.4175, 0.983, 0.8053], ["O", 0.3574, 0.387, 0.0941], ["Nb", 0.8885, 0.4108, 0.9826], ["Sc", 0.5691, 0.5146, 0.5718], ["Sc", 0.5637, 0.2363, 0.5436], ["Sc", 0.7041, 0.1574, 0.094], ["O", 0.4626, 0.3662, 0.6099], ["Nb", 0.5262, 0.7197, 0.3062], ["O", 0.037, 0.3186, 0.3793], ["O", 0.3082, 0.1323, 0.6442], ["Nb", 0.511, 0.103, 0.8934], ["O", 0.009, 0.3392, 0.0759], ["Nb", 0.3262, 0.5118, 0.2222], ["O", 0.0173, 0.5748, 0.4338], ["Nb", 0.0981, 0.6464, 0.0529], ["O", 0.6098, 0.9408, 0.6265], ["O", 0.7357, 0.2228, 0.5932], ["Nb", 0.9088, 0.9107, 0.0075], ["O", 0.0551, 0.5361, 0.9353], ["O", 0.1948, 0.4754, 0.618], ["O", 0.4265, 0.7466, 0.8944], ["O", 0.523, 0.6132, 0.4285], ["O", 0.5515, 0.1427, 0.7108], ["O", 0.0281, 0.9643, 0.1099], ["Sc", 0.3504, 0.8834, 0.9785], ["O", 0.655, 0.5754, 0.2133], ["O", 0.0075, 0.7741, 0.957], ["O", 0.6419, 0.293, 0.2185], ["Sc", 0.4125, 0.0165, 0.3228], ["Sc", 0.1513, 0.1618, 0.408], ["Nb", 0.8477, 0.3301, 0.6663], ["O", 0.2191, 0.2069, 0.0263], ["O", 0.3924, 0.2423, 0.8493], ["O", 0.8519, 0.4029, 0.2509], ["O", 0.597, 0.0446, 0.2431], ["Sc", 0.8519, 0.603, 0.5737]]}, "structure_after_r2scan": {"lattice_angstrom": [[11.684, -0.297, 0.487], [-0.297, 11.057, -0.04], [0.487, -0.04, 11.34]], "sites_fractional": [["O", 0.8084, 0.7244, 0.0096], ["Nb", 0.4886, 0.2973, 0.1801], ["Nb", 0.9782, 0.7055, 0.354], ["Nb", 0.764, 0.6679, 0.1624], ["O", 0.0832, 0.1348, 0.242], ["O", 0.0503, 0.6542, 0.1936], ["O", 0.9318, 0.9136, 0.8446], ["Nb", 0.3465, 0.6524, 0.8225], ["Nb", 0.4141, 0.0495, 0.6435], ["O", 0.0992, 0.8011, 0.3915], ["O", 0.4144, 0.6254, 0.6747], ["O", 0.8828, 0.155, 0.734], ["Nb", 0.2853, 0.3558, 0.9461], ["Sc", 0.0527, 0.7701, 0.7908], ["O", 0.2124, 0.4893, 0.0822], ["O", 0.2712, 0.0386, 0.3965], ["O", 0.821, 0.9375, 0.6398], ["O", 0.0939, 0.8804, 0.6623], ["Sc", 0.0717, 0.4918, 0.7636], ["O", 0.5614, 0.2328, 0.0335], ["Sc", 0.1841, 0.9163, 0.5053], ["Nb", 0.716, 0.855, 0.537], ["O", 0.9675, 0.6318, 0.7186], ["O", 0.6677, 0.0868, 0.8847], ["O", 0.204, 0.3737, 0.8064], ["O", 0.8298, 0.5841, 0.2981], ["O", 0.2299, 0.3129, 0.4801], ["O", 0.4161, 0.4131, 0.2947], ["O", 0.0022, 0.3725, 0.6078], ["Nb", 0.9504, 0.2324, 0.2524], ["O", 0.7738, 0.9616, 0.0737], ["O", 0.0701, 0.0591, 0.5223], ["Sc", 0.9757, 0.0103, 0.6712], ["O", 0.6442, 0.824, 0.3869], ["O", 0.8085, 0.2527, 0.0083], ["O", 0.8361, 0.1167, 0.2226], ["O", 0.7773, 0.4577, 0.6547], ["Nb", 0.7384, 0.9423, 0.2666], ["O", 0.179, 0.6499, 0.8086], ["O", 0.4083, 0.1661, 0.2345], ["O", 0.6459, 0.4355, 0.4639], ["O", 0.3414, 0.9175, 0.5811], ["Sc", 0.2993, 0.349, 0.6385], ["O", 0.909, 0.3885, 0.8283], ["O", 0.3752, 0.5127, 0.8985], ["O", 0.8702, 0.7587, 0.4743], ["Nb", 0.1561, 0.0578, 0.0724], ["O", 0.2603, 0.9738, 0.1369], ["O", 0.4699, 0.0166, 0.0154], ["Nb", 0.7196, 0.442, 0.3157], ["O", 0.862, 0.802, 0.2281], ["O", 0.8021, 0.4982, 0.0859], ["Sc", 0.7154, 0.0752, 0.7065], ["O", 0.7919, 0.9781, 0.413], ["O", 0.2535, 0.7275, 0.0133], ["O", 0.6873, 0.6891, 0.597], ["O", 0.4076, 0.6463, 0.1912], ["O", 0.4973, 0.1246, 0.492], ["O", 0.2048, 0.517, 0.3346], ["Nb", 0.1203, 0.4383, 0.4664], ["O", 0.4283, 0.8537, 0.3219], ["O", 0.6463, 0.7875, 0.1798], ["O", 0.1961, 0.9867, 0.9276], ["O", 0.4073, 0.0116, 0.8113], ["O", 0.3911, 0.3867, 0.0855], ["Nb", 0.8956, 0.3944, 0.0026], ["Sc", 0.5442, 0.5632, 0.5743], ["Sc", 0.5822, 0.2691, 0.5627], ["Sc", 0.6979, 0.1234, 0.0696], ["O", 0.4663, 0.3912, 0.613], ["Nb", 0.5162, 0.7258, 0.2987], ["O", 0.0399, 0.3065, 0.3843], ["O", 0.3091, 0.1658, 0.6542], ["Nb", 0.508, 0.1266, 0.896], ["O", 0.9873, 0.3284, 0.1202], ["Nb", 0.3212, 0.5045, 0.2069], ["O", 0.9935, 0.5678, 0.4562], ["Nb", 0.1183, 0.6368, 0.0419], ["O", 0.6048, 0.946, 0.6162], ["O", 0.7443, 0.2266, 0.5959], ["Nb", 0.902, 0.8787, 0.0022], ["O", 0.0367, 0.5086, 0.9535], ["O", 0.1854, 0.4971, 0.6045], ["O", 0.4302, 0.7832, 0.8692], ["O", 0.491, 0.6342, 0.4315], ["O", 0.553, 0.1627, 0.7146], ["O", 0.0039, 0.9807, 0.0813], ["Sc", 0.3394, 0.9029, 0.972], ["O", 0.631, 0.5665, 0.2308], ["O", 0.0288, 0.7592, 0.9761], ["O", 0.6378, 0.312, 0.2364], ["Sc", 0.4374, 0.0339, 0.3468], ["Sc", 0.1567, 0.1619, 0.4024], ["Nb", 0.8616, 0.3203, 0.6781], ["O", 0.1988, 0.2281, 0.0282], ["O", 0.3987, 0.2601, 0.8837], ["O", 0.8377, 0.34, 0.332], ["O", 0.6149, 0.0348, 0.2425], ["Sc", 0.8565, 0.6132, 0.5962]]}, "notes_on_the_results": {"why_null": "Values of dielectric_dependent_pbe0_with_vibrations that aren't known to be sound are left out."}, "run_times": ["r²SCAN and HSE06 on the channel's crystal in our DFT code (8 atoms): 8 s on 16 vCPUs (Intel Xeon).", "melt and quench of the insulator on the channel with PET-MAD, 10 runs (273 atoms): 717 to 2,547 s each on 16 vCPUs (AMD EPYC, Intel Xeon).", "r²SCAN relaxation of the stack in our DFT code, 10 runs (369 atoms): 213 to 732 s each on 16 vCPUs (AMD EPYC, Intel Xeon).", "melt, quench and vibrations of the glass with PET-MAD, on its energy's gradient, 6 runs (99 atoms): 1,687 to 1,873 s each on 4 vCPUs (Intel Xeon).", "r²SCAN relaxation of the glass in our DFT code, 6 runs (99 atoms): 183 to 858 s each on 16 vCPUs (AMD EPYC, Intel Xeon).", "levels of the glass in our DFT code, once with HSE06 and twice with dielectric-dependent PBE0, 6 runs (99 atoms): 219 to 718 s each on 16 vCPUs (AMD EPYC, Intel Xeon)."]}